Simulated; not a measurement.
{"formula": "HfTi2Ga", "space_group": "P4/mmm", "property": "Bader charges", "method": {"name": "r²SCAN, with Bader's analysis of the density", "program": "our DFT code", "known_error": "In our tests on over 100 crystals, our DFT code's and VASP's mean charges of an element differed by 0.01 e in the median, and by about 0.3 e at most, in perchlorates, where our DFT code's match a calculation with all the electrons."}, "notes": ["A Bader charge is not an oxidation state: in a salt it's usually smaller, and in an alloy it also counts how the atoms share the space.", "Our own script averages the atoms' charges, and gives any maximum of the density on a bond between two like atoms of a non-metal or metalloid to those atoms.", "Electrons between the atoms, as in an electride, count as an atom's unless the density has a maximum there.", "The values leave out spin–orbit coupling.", "The remaining notes are on the crystal's structure and ground state.", "r²SCAN can give a metal moments that are too large, or that the real one lacks, and can choose the wrong order."], "values": {"mean_charges_e": {"Hf": 0.36, "Ti": 0.61, "Ga": -1.57}, "mean_basin_volumes_Å3": {"Hf": 19.0, "Ti": 14.0, "Ga": 23.0}}, "structure": {"cell": {"a": 4.129, "c": 4.107}, "sites": [["Hf", "1a", 0, 0, 0], ["Ti", "2e", 0, 0.5, 0.5], ["Ga", "1c", 0.5, 0.5, 0]], "relaxed_in": "r²SCAN", "starting_structure": "a calculated one from the Alexandria database"}, "ground_state": {"method": "r²SCAN", "program": "our DFT code", "energy_above_hull_meV_per_atom": 74, "magnetic_order": "antiferromagnetic"}, "run_times": {"this_property": ["Our DFT code, r²SCAN single point with Bader charges (8 atoms, 1,568 k-points, spin-polarised): 74 s on 16 vCPUs (Intel Xeon)."]}}